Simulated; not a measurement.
{"formula": "La2Au4InGe3", "space_group": "P-4m2", "property": "electric field gradients and quadrupole couplings", "method": {"name": "r²SCAN", "program": "dft", "known_error": "These runs use's own PAW data, which differ from the ground state's."}, "notes": ["The gradients are for atoms at rest. Vzz is the tensor's principal value of largest size. A coupling is the size of eQVzz/h, for the isotope's tabulated quadrupole moment Q (Stone, IAEA, INDC(NDS)-0833, 2021). A site's number counts its element's sites in the structure's order.", "Spin–orbit coupling is left out, which can move the gradients at and beside Au and In. In our tests it moved some heavy elements' by next to nothing, and Bi's in Bi₂Se₃ by over half."], "caution": "Some of these results are doubtful; see the notes after them.", "structure": {"cell": {"a": 4.423, "c": 11.109}, "sites": [["La", "2g", 0, 0.5, 0.2323], ["Au", "1a", 0, 0, 0], ["Au", "1b", 0.5, 0.5, 0], ["Au", "2g", 0, 0.5, 0.6455], ["In", "1c", 0.5, 0.5, 0.5], ["Ge", "1d", 0, 0, 0.5], ["Ge", "2g", 0, 0.5, 0.8704]], "relaxed_in": "r²SCAN", "starting_structure": "a calculated one from the Alexandria database"}, "values": {"sites": {"La": {"Vzz_1e21_V_per_m2": 5.29, "asymmetry": 0.67, "isotope": "139La", "quadrupole_coupling_size_MHz": 26.3, "highest_NQR_line_MHz": 5.38}, "Au1": {"Vzz_1e21_V_per_m2": -13.2, "asymmetry": 0.0, "Vzz_axis": "along c", "isotope": "197Au", "quadrupole_coupling_size_MHz": 175, "highest_NQR_line_MHz": 87.4}, "Au2": {"Vzz_1e21_V_per_m2": -11.7, "asymmetry": 0.0, "Vzz_axis": "along c", "isotope": "197Au", "quadrupole_coupling_size_MHz": 155, "highest_NQR_line_MHz": 77.6}, "Au3": {"Vzz_1e21_V_per_m2": -7.91, "asymmetry": 0.92, "Vzz_axis": "along c (towards a neighbouring Ge)", "isotope": "197Au", "quadrupole_coupling_size_MHz": 105, "highest_NQR_line_MHz": 59.2}, "In": {"Vzz_1e21_V_per_m2": -11.8, "asymmetry": 0.0, "isotope": "115In", "quadrupole_coupling_size_MHz": 221, "highest_NQR_line_MHz": 36.8}, "Ge1": {"Vzz_1e21_V_per_m2": -6.48, "asymmetry": 0.0, "isotope": "73Ge", "quadrupole_coupling_size_MHz": 30.7, "highest_NQR_line_MHz": 5.12}, "Ge2": {"Vzz_1e21_V_per_m2": 1.73, "asymmetry": 0.54, "isotope": "73Ge", "quadrupole_coupling_size_MHz": 8.22, "highest_NQR_line_MHz": 1.34}}}, "ground_state": {"method": "r²SCAN", "program": "dft", "energy_above_hull_meV_per_atom": 13, "magnetic_order": "none"}, "notes_on_the_results": {"notes": ["By Löwdin's projections in the DFT code, Au1's d orbitals hold 9.59 electrons, and dxy + dx²−y² − (dxz + dyz)/2 − dz² is +0.04, with z along the axis of Vzz; Au2's d orbitals hold 9.59 electrons, and dxy + dx²−y² − (dxz + dyz)/2 − dz² is +0.04, with z along the axis of Vzz; Au3's d orbitals hold 9.56 electrons, and dxy + dx²−y² − (dxz + dyz)/2 − dz² is +0.02, with z along the axis of Vzz. These counts move charge from anions to cations, so they compare only between sites with like neighbours, and to about 0.03 electron. A positive imbalance makes Vzz more positive, but uneven p orbitals, which aren't counted, often outweigh it.", "The gradient at Au1, Au2 and Au3 is less sure than the known error says. Those of linear gold(I) were 11 to 38% too small, and those of square-planar gold(III) up to 1.9 mm/s off, most of all where the measured one is near zero.", "At La, In, Ge1 and Ge2, a coarser mesh of k-points may change the gradient by up to a quarter, or by 0.04 × 10²¹ V/m² where it is small.", "Where the asymmetry is near 1, Vzz's sign and axis say little."]}, "run_times": {"this_property": ["r²SCAN single point with electric field gradients (10 atoms, 1,960 k-points): 4.4 min on 4 vCPUs (Intel Xeon).", "r²SCAN single point with electric field gradients on a coarser k-mesh as a check (10 atoms, 800 k-points): 60 s on 4 vCPUs (Intel Xeon).", "r²SCAN single point (10 atoms, 384 k-points): 44 s on 4 vCPUs (AMD EPYC).", "Together these used 25 vCPU-minutes."]}}